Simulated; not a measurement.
{"formula": "Sr2Cr3O8", "space_group": "P-1", "property": "surface energy and band edges", "of": {"face": "(0 1 1)", "termination": "O, with O at 0.35 Å and SrCr at 0.60 Å beneath it as cut"}, "method": {"name": "r²SCAN+U (U = 1 eV on Cr) on a slab, with HSE06 for the band edges that are marked so", "program": "dft", "known_error": "Magnets with a gap are untested, and on ten faces of other crystals ionisation energies were on average 0.8 eV too low in r²SCAN and 0.4 eV off in HSE06, and up to 1.7 and 1.1 too low. No slab in those tests had a U."}, "notes": ["The slab was started in the crystal's magnetic order, and no other was tried at the face.", "The band edges are the crystal's own, and leave out the face's states in the gap.", "The moments are sizes, for each element's outermost atoms, however deep those lie. Each is within a sphere whose radius is about 0.4 of its atom's shortest bond, so a change in that bond at the face changes the value by that alone.", "The cut breaks 6.3 Cr–O (1.97 Å) and 6.3 Sr–O (2.41 Å) bonds per nm², for the two new faces together.", "The slab is bare and stoichiometric. A learned potential (PET-OMat) chose its cut and starting positions, from which r²SCAN+U relaxed it, with its middle held. A reconstruction may have been missed.", "The remaining notes are on the crystal's structure and ground state.", "r²SCAN+U can choose the wrong magnetic order, or give one to a crystal that really has none.", "With a U, an order of the d orbitals can distort a crystal far more than it really does."], "caution": "Some of these results are doubtful; see the notes after them.", "values": {"surface_energy_J_per_m2": 0.75, "ionisation_energy_eV": 4.64, "electron_affinity_eV": 4.04, "ionisation_energy_hse06_eV": 5.67, "electron_affinity_hse06_eV": 3.54, "gap_at_face_eV": 0.16, "filled_surface_states_above_valence_top_eV": 0.45, "tensile_surface_stress_averaged_over_directions_N_per_m": 0.6, "outer_atoms_move_out_from_slab_middle_A": {"O": -0.13}, "moment_within_spheres_of_topmost_atoms_μB": {"Cr": {"least": 0.81, "greatest": 1.63}}, "their_moment_within_spheres_in_the_crystal_μB": {"Cr": 1.73}}, "structure": {"cell": {"a": 5.065, "b": 5.984, "c": 6.46, "alpha": 63.52, "beta": 72.38, "gamma": 89.98}, "sites": [["Sr", "2i", 0.1762, 0.7194, 0.5519], ["Cr", "1a", 0, 0, 0], ["Cr", "2i", 0.4895, 0.2609, 0.9973], ["O", "2i", 0.1106, 0.6963, 0.1743], ["O", "2i", 0.1231, 0.121, 0.1923], ["O", "2i", 0.4017, 0.0902, 0.8114], ["O", "2i", 0.4806, 0.5845, 0.796]], "relaxed_in": "r²SCAN+U (U = 1 eV on Cr)", "starting_structure": "a guess, made by putting other elements into a known structure and scaling its cell", "slab": {"atoms": 78, "thickness_A": 15.6, "surface_cell": {"a": 7.0, "b": 9.41, "gamma": 74.7}}}, "ground_state": {"method": "r²SCAN+U", "program": "dft", "energy_above_hull_meV_per_atom": 85, "magnetic_order": "ferromagnetic", "kind_of_order_is_decided_in_this_method": false}, "notes_on_the_results": {"notes": ["Relaxing doubles the face's cell.", "It moves O atoms by up to 1.2 Å, so the values are of a face that has rearranged, and may no longer end as it was cut.", "The surface energy isn't converged with thickness, or else the two slabs' spins or orbitals are in different states: a thinner slab gives 0.64 J/m².", "In HSE06 the crystal and the slab may have their open shells in different states, so its band edges are less sure.", "The surface stress isn't converged with thickness: a thinner slab gives 1.3 N/m.", "In the slab's middle, the orbitals that have a U started from the crystal's own filling. Near its faces they went on from a thinner slab's, which had started from that too. The free atoms were slightly shaken. Some or all of the outer Cr ions ended in another filling than the crystal's. The outer ions' other fillings weren't searched, and one may lie lower.", "The remaining notes are on the crystal's structure and ground state.", "The crystal's relaxation began in space group C2/m with 13 atoms in the primitive cell, and didn't keep that symmetry.", "The magnetic order is undecided, since the lowest states are too close to rank with confidence.", "The gap depends on the order: in r²SCAN+U and on the same k-points, another state, with opposed spins and no net moment, has a gap that is 0.16 eV wider.", "In our tests on oxides of tetravalent or pentavalent Cr, so narrow a gap in r²SCAN with a U was typically a quarter of HSE06's. So it may be several times too narrow, though the only one that we could set against measurement was too wide."]}, "run_times": {"this_property": ["The learned potential PET-OMat, first guess at the structure, which DFT may not use (13 atoms): 10 s on 4 vCPUs (AMD EPYC).", "The learned potential PET-OMat, screening and relaxations of candidate slabs, 3 runs (at most 96 atoms): from 64 s (1 face) to 7.0 min (16 faces) on 16 vCPUs (AMD EPYC), summing to 9.5 min.", "r²SCAN+U relaxation in a fixed cell, 9 runs (spin-polarised): from 61 s (13 atoms, 210 k-points, 6 steps) to 8.4 min (78 atoms, 12 k-points, cell with vacuum, 9 steps) on 16 vCPUs (Intel Xeon), summing to 26 min.", "r²SCAN+U single point, 12 runs (spin-polarised): from 17 s (13 atoms, 210 k-points) to 3.8 min (78 atoms, 15 k-points, cell with vacuum) on 16 vCPUs (Intel Xeon), summing to 15 min.", "r²SCAN+U single point with band energies, 4 runs (spin-polarised): from 18 s (13 atoms, 150 k-points, bands at 1 k-point) to 6.4 min (78 atoms, 15 k-points, bands at 17 k-points, cell with vacuum) on 16 vCPUs (Intel Xeon), summing to 15 min.", "r²SCAN+U single point with band energies (13 atoms, 48 k-points, bands at 1 k-point, spin-polarised): 25 s on 4 vCPUs (Intel Xeon).", "HSE06 single point with band energies (13 atoms, 48 k-points, bands at 3 k-points, spin-polarised): 63 s on 16 vCPUs (Intel Xeon).", "HSE06 single point, 3 runs (spin-polarised, cell with vacuum): from 31 min (26 atoms, 12 k-points) to 62 min (52 atoms, 6 k-points) on 16 vCPUs (Intel Xeon), summing to 2.2 h.", "Together these used 53 vCPU-hours.", "These runs were for 3 cuts of its faces together."]}}